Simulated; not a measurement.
{"formula": "ScPO4", "space_group": "I4_1/amd", "property": "the optical frequencies, with the atoms that move in each", "method": {"name": "lattice dynamics at Γ, starting from the crystal as relaxed in optB88-vdW", "program": "VASP 6.6.1", "run_in": "optB88-vdW", "as_run": ["VASP calculated the vibrations at Γ from displacements in optB88-vdW, for the relaxed crystal."], "in_general": "The harmonic frequencies at the zone centre of the primitive cell are calculated in the ground state's own method and magnetic order, for a metal or an insulator. They leave out the longitudinal shift, anharmonicity and the rest of the zone, so they can't show that a crystal is stable. Against 15 or more crystals' measurements, r²SCAN's and HSE06's highest frequency was typically 2 or 3% off, more if soft. Our DFT code gives the force constants, or VASP the forces on displaced atoms, from which our own scripts take them. The scripts impose the crystal's symmetry and the acoustic sum rule, and find the modes."}, "notes": ["VASP calculated the vibrations at Γ from displacements in optB88-vdW, for the relaxed crystal."], "structure": {"origin_choice": 2, "cell": {"a": 6.607, "c": 5.829}, "sites": [["Sc", "4a", 0, 0.75, 0.125], ["P", "4b", 0, 0.25, 0.375], ["O", "16h", 0, 0.0693, 0.2056]], "relaxed_in": "optB88-vdW", "starting_structure": "a measured one from the Crystallography Open Database"}, "values": {"lowest_optical_vibration_at_Γ_in_cm⁻¹": 115, "highest_vibration_at_Γ_without_the_longitudinal_shift_in_cm⁻¹": 1040}, "notes_on_the_results": {"notes": ["Optical vibrations at Γ in cm⁻¹, each with the element that has the largest share of its kinetic energy: 115 (100% O), 177 (×2, 89% O), 224 (×2, 52% Sc), 235 (87% Sc), 251 (100% O), 268 (×2, 64% Sc), 302 (100% O), 316 (59% Sc), 323 (×2, 47% O), 339 (63% O), 345 (×2, 96% O), 413 (100% O), 455 (100% O), 479 (×2, 69% O), 544 (100% O), 563 (×2, 75% O), 621 (58% O), 642 (68% O), 946 (×2, 59% O), 959 (100% O), 980 (100% O), 992 (×2, 60% O), 1029 (56% O), 1040 (63% O). In a polar crystal these are the transverse frequencies.", "Each element's frequency in cm⁻¹, if one of its atoms moved in every primitive cell, all in step, with the other atoms held, as a root mean square over sites and directions: Sc 273, P 703 and O 582. The root mean square of all the frequencies at Γ, with the three acoustic ones as zero, is 566 cm⁻¹."]}, "run_times": {"this_calculation": ["VASP, optB88-vdW forces in one displaced cell for Γ phonons, 8 runs (12 atoms, 4×4×4 k-mesh): 77 s to 8.9 min each on 16 vCPUs, summing to 19 min."]}}